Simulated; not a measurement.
{"formula": "GaAl2N3", "space_group": "Cc", "property": "Raman spectrum", "method": {"name": "harmonic modes at Γ, from force constants, Born charges and Raman tensors by perturbation theory in r²SCAN, with Placzek's formula for a powder's areas at 532 nm and 300 K, off resonance", "program": "The DFT code, with our own scripts for the modes, their symmetries and their areas", "known_error": "In our tests on 40 insulators, half of 110 measured Raman lines were met within 1.4%, and nine in ten within 7%; the line of largest area was the one that is measured strongest in 8 of 10 crystals (whose spectra we took from memory), and no efficiency was set against a measured one."}, "notes": ["Strongest means of largest area. Widths aren't calculated, and a narrow line may stand taller.", "Only a few kinds of bond are examined in naming a mode's motion, so it may also stretch others.", "Stability away from Γ wasn't calculated.", "The remaining notes are on the crystal's structure and ground state.", "The gap in r²SCAN is typically 20 to 30% too narrow, by our tests."], "caution": "Some of these results are doubtful; see the notes after them.", "values": {"lines_allowed_by_symmetry": 33, "strongest_line_cm-1": 664, "strongest_line_percent_of_area": 17, "strongest_line_efficiency_1e-9_per_cm_per_sr": 19, "total_efficiency_1e-9_per_cm_per_sr": 110, "lines": [{"frequency_cm-1": 175, "symmetry": "A″", "area_percent_of_strongest": "<1", "kinetic_energy_and_motion": "Ga 74%"}, {"frequency_cm-1": 180, "symmetry": "A′", "area_percent_of_strongest": 2, "kinetic_energy_and_motion": "Ga 67%, Al 18%"}, {"frequency_cm-1": 220, "symmetry": "A″", "area_percent_of_strongest": 2, "kinetic_energy_and_motion": "Ga 73%, Al 16%"}, {"frequency_cm-1": 241, "symmetry": "A′", "area_percent_of_strongest": 9, "kinetic_energy_and_motion": "Ga 46%, Al 38%, N 16%"}, {"frequency_cm-1": 275, "symmetry": "A′", "area_percent_of_strongest": 1, "kinetic_energy_and_motion": "Al 52%, Ga 30%, N 18%"}, {"frequency_cm-1": 295, "symmetry": "A″", "area_percent_of_strongest": 1, "kinetic_energy_and_motion": "Al 51%, Ga 30%, N 18%"}, {"frequency_cm-1": 306, "symmetry": "A″", "area_percent_of_strongest": 1, "kinetic_energy_and_motion": "Al 50%, Ga 35%"}, {"frequency_cm-1": 339, "symmetry": "A′", "area_percent_of_strongest": 10, "kinetic_energy_and_motion": "Al 57%, Ga 25%, N 18%"}, {"frequency_cm-1": 377, "symmetry": "A′", "area_percent_of_strongest": 5, "kinetic_energy_and_motion": "Al 63%, Ga 19%, N 18%"}, {"frequency_cm-1": 378, "symmetry": "A″", "area_percent_of_strongest": 2, "kinetic_energy_and_motion": "Al 68%, N 18%"}, {"frequency_cm-1": 443, "symmetry": "A′", "area_percent_of_strongest": 31, "kinetic_energy_and_motion": "Al 73%, N 17%"}, {"frequency_cm-1": 462, "symmetry": "A″", "area_percent_of_strongest": 4, "kinetic_energy_and_motion": "Al 80%"}, {"frequency_cm-1": 472, "symmetry": "A′", "area_percent_of_strongest": 5, "kinetic_energy_and_motion": "Al 81%"}, {"frequency_cm-1": 480, "symmetry": "A″", "area_percent_of_strongest": 1, "kinetic_energy_and_motion": "Al 78%"}, {"frequency_cm-1": 538, "symmetry": "A″", "area_percent_of_strongest": 10, "kinetic_energy_and_motion": "Al 78%, N 16%"}, {"frequency_cm-1": 589, "symmetry": "A′", "area_percent_of_strongest": 79, "kinetic_energy_and_motion": "N 85%; stretches Ga–N"}, {"frequency_cm-1": 603, "symmetry": "A″", "area_percent_of_strongest": 11, "kinetic_energy_and_motion": "N 73%, Al 25%; stretches Ga–N"}, {"frequency_cm-1": 611, "symmetry": "A″", "area_percent_of_strongest": 68, "kinetic_energy_and_motion": "N 77%, Al 20%; stretches Ga–N"}, {"frequency_cm-1": 619, "symmetry": "A′", "area_percent_of_strongest": 68, "kinetic_energy_and_motion": "N 80%, Al 18%; stretches Ga–N and Al–N"}, {"frequency_cm-1": 627, "symmetry": "A′", "area_percent_of_strongest": 53, "kinetic_energy_and_motion": "N 71%, Al 27%; stretches Al–N and Ga–N"}, {"frequency_cm-1": 643, "symmetry": "A″", "area_percent_of_strongest": 10, "kinetic_energy_and_motion": "N 82%, Al 17%; stretches Al–N and Ga–N"}, {"frequency_cm-1": 659, "symmetry": "A″", "area_percent_of_strongest": 17, "kinetic_energy_and_motion": "N 85%, Al 15%; stretches Al–N and Ga–N"}, {"frequency_cm-1": 661, "symmetry": "A′", "area_percent_of_strongest": 26, "kinetic_energy_and_motion": "N 73%, Al 27%; stretches Al–N"}, {"frequency_cm-1": 664, "symmetry": "A′", "area_percent_of_strongest": 100, "kinetic_energy_and_motion": "N 86%; stretches Al–N and Ga–N"}, {"frequency_cm-1": 668, "symmetry": "A″", "area_percent_of_strongest": 17, "kinetic_energy_and_motion": "N 76%, Al 24%; stretches Al–N"}, {"frequency_cm-1": 670, "symmetry": "A′", "area_percent_of_strongest": 24, "kinetic_energy_and_motion": "N 75%, Al 25%; stretches Al–N"}, {"frequency_cm-1": 691, "symmetry": "A′", "area_percent_of_strongest": 4, "kinetic_energy_and_motion": "N 93%; stretches Al–N"}, {"frequency_cm-1": 691, "symmetry": "A″", "area_percent_of_strongest": "<1", "kinetic_energy_and_motion": "N 92%; stretches Al–N"}, {"frequency_cm-1": 720, "symmetry": "A″", "area_percent_of_strongest": 8, "kinetic_energy_and_motion": "N 90%; stretches Al–N"}, {"frequency_cm-1": 723, "symmetry": "A′", "area_percent_of_strongest": 5, "kinetic_energy_and_motion": "N 87%; stretches Al–N"}, {"frequency_cm-1": 726, "symmetry": "A″", "area_percent_of_strongest": 3, "kinetic_energy_and_motion": "N 94%; stretches Al–N"}, {"frequency_cm-1": 728, "symmetry": "A′", "area_percent_of_strongest": 6, "kinetic_energy_and_motion": "N 86%; stretches Al–N"}, {"frequency_cm-1": 732, "symmetry": "A″", "area_percent_of_strongest": "<1", "kinetic_energy_and_motion": "N 92%; stretches Al–N"}], "optical_modes_by_where_symmetry_allows_them": {"Raman and infrared": "16A′ + 17A″"}, "mean_electronic_permittivity": 4.61}, "structure": {"cell": {"a": 5.403, "b": 9.359, "c": 5.404, "beta": 109.48}, "sites": [["Ga", "4a", 0, 0.0844, 0], ["Al", "4a", 0, 0.2512, 0.4998], ["Al", "4a", 0.4993, 0.0831, 0.4998], ["N", "4a", 0.3692, 0.4123, 0.118], ["N", "4a", 0.3716, 0.245, 0.6281], ["N", "4a", 0.3837, 0.083, 0.1286]], "relaxed_in": "r²SCAN", "starting_structure": "a calculated one from the Alexandria database"}, "ground_state": {"method": "r²SCAN", "program": "dft", "energy_above_hull_meV_per_atom": 18, "magnetic_order": "none"}, "notes_on_the_results": {"notes": ["The line at 589 cm⁻¹ is 79% as strong as the strongest, so the calculation's error could make them change places.", "In the vibration at 664 cm⁻¹, with the largest move of an atom taken as 0.1 Å, the first-order changes of length include −0.05 to +0.09 Å for Al–N (1.88 to 1.89 Å long) and −0.06 to −0.04 Å for Ga–N (1.95 to 1.96 Å long).", "For the three strongest lines, the sites with at least 15% of the kinetic energy are: N1 (48%), N2 (20%) and N3 (18%) in the A′ line at 664 cm⁻¹; N1 (76%) in the A′ line at 589 cm⁻¹; N2 (60%) and N3 (15%) in the A′ line at 619 cm⁻¹. An element's sites are numbered in the structure's order.", "Polar modes are given at their transverse frequencies, with only the Raman area that is scattered within about 15 cm⁻¹ of those. Their longitudinal and oblique waves scatter at other frequencies, up to 866 cm⁻¹, and are left out of the lines, the total and the shares.", "The remaining notes are on the crystal's structure and ground state.", "Another structure of this formula, one from the Materials Project in space group Cm, lies 12 meV per atom below the crystal."]}, "run_times": {"this_property": ["r²SCAN DFPT Γ-point phonons, permittivity and Born charges with their ground state (12 atoms, 80 k-points, further k-points of its own for the field's response): 26 s on 16 vCPUs (AMD EPYC).", "r²SCAN DFPT Raman tensors and χ⁽²⁾ with their ground state (12 atoms, 3×3×3 k-mesh, 5×5×5 k-mesh for the density and further k-points of its own for the field's response): 86 s on 16 vCPUs (AMD EPYC).", "Together these used 30 vCPU-minutes."]}}